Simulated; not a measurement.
{"formula": "LaP", "space_group": "Fm-3m", "property": "relaxed structure and ground state", "method": {"name": "vdW-DF-cx", "program": "VASP 6.6.1", "in_general": "The crystal is relaxed with density functional theory in VASP, a plane-wave PAW code, using vdW-DF-cx, a nonlocal van der Waals functional, with spin. DFT starts from a learned potential's guess (PET-MAD or PET-OMat) where that lies near the starting structure, and from the starting structure too where the guess goes far. A few collinear magnetic orders are tried wherever a moment survives, and the relaxation keeps the starting symmetry unless such an order lowers it. All this is at 0 K, for perfectly ordered crystals, without zero-point energy, spin–orbit coupling or a Hubbard U. VASP gives the energies, forces and stresses, and our own optimiser moves the atoms and the cell, with the stress corrected for the finite cutoff."}, "values": {"volume_Å3_per_atom": 26.91, "density_g_per_cm3": 5.24, "formation_energy_eV_per_atom": -1.6, "band_gap_eV": 0.0, "magnetic_order": "none"}, "structure": {"cell": {"a": 5.993}, "sites": [["La", "4a", 0, 0, 0], ["P", "4b", 0.5, 0.5, 0.5]], "relaxed_in": "vdW-DF-cx", "starting_structure": "a measured one from the Crystallography Open Database", "before_relaxation": {"space_group": "Fm-3m", "cell": {"a": 6.025}, "sites": [["La", "4a", 0, 0, 0], ["P", "4b", 0.5, 0.5, 0.5]]}}, "measured": ["Measured at an unlisted temperature: a = 6.025 Å (Meng and Ren, Journal of Solid State Chemistry 95, 346, 1991; COD 1538844). The relaxed volume is 1.6% smaller."], "notes_on_the_results": {"notes": ["Relaxed LaP: space group Fm-3m, 2 atoms in the primitive cell, 26.91 Å³ per atom, 5.24 g/cm³", "Neighbours: La has 6 P at 3.00 Å [LaP₆ octahedron]. P has 6 La at 3.00 Å.", "Formation energy: −1.600 eV per atom, from double hcp La (space group P6_3/mmc) and black P (space group Cmce; measured enthalpies usually start from red P or else from white P, which lies higher).", "Magnetism: no moments. No lower state came from starting with parallel spins.", "Band gap (vdW-DF-cx): none, as the valence and conduction bands overlap, by at least 0.20 eV. The density of states at the Fermi level, averaged over about 0.1 eV, is 0.07 per eV per atom."]}, "run_times": {"this_calculation": ["VASP, vdW-DF-cx single point, 3 runs (2 atoms, light settings): from 10 s (9×9×9 k-mesh) to 27 s (9×9×9 k-mesh, spin-polarised) on 16 vCPUs, summing to 53 s.", "The learned potential PET-OMat, finite-difference Hessian to precondition DFT's relaxation, 2 runs (2 atoms): 4 to 5 s each on 4 vCPUs (AMD EPYC).", "VASP, vdW-DF-cx relaxation, 2 runs (2 atoms, 3 steps): 39 s (1,024 k-points) and 88 s (2,000 k-points) on 16 vCPUs (AMD EPYC).", "VASP, vdW-DF-cx single point with band energies (2 atoms, 9×9×9 k-mesh, bands at 325 k-points): 35 s on 16 vCPUs (AMD EPYC).", "Together these used 58 vCPU-minutes."]}}